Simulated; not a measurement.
{"formula": "CoBe5", "space_group": "F-43m", "property": "relaxed structure and formation energy", "method": {"name": "r²SCAN", "program": "dft", "known_error": "On magnetic metals in our tests, it missed measured formation enthalpies by 0.08 eV per atom and volumes by 2% on average. Its competing phases and elements may have used one too. Put on one zero, their energies agreed within 0.13 meV per atom in nine of ten, but about one magnetic run in fifty ended in another state."}, "notes": ["A learned potential took the relaxation's first steps, and DFT finished it. No distortion of lower symmetry was looked for, except any that an order of spins or orbitals brings, so the crystal may be unstable against one.", "The hull is built from a list of measured and predicted phases of these elements, in the same method. Most of those were relaxed by a learned potential and then loosely by DFT, which in a few left the potential's cell as it was.", "In our tests the cohesive energies of 22 transition metals missed by 0.4 eV per atom on average, and a compound carries its elements' errors in proportion.", "The states at the Fermi level are averaged over about 0.1 eV.", "A label such as Be1 counts that element's sites, in the structure's order.", "The formation energy is relative to ferromagnetic fcc Co (lower in r²SCAN than its usual form) and hcp Be.", "Our list of phases has no other structure of this formula, so none was compared.", "r²SCAN puts the magnetic metals Cr, Fe and Co too low in energy beside many of their compounds, so one that has been made can seem unstable, most of all where that element is among its competing phases. In our tests, the formation energies of CoSb, Co₂P, Zr₂Co, HfCo₂, FeGe, FeSi and Cr₃Si lay about 0.1 to 0.2 eV per atom above measured ones, but those of Pt's alloys with Cr or Fe (CrPt₃, FePt, FePt₃ and Fe₃Pt) lay about as far below."], "caution": "Some of these results are doubtful; see the notes after them.", "structure": {"cell": {"a": 5.763}, "sites": [["Co", "4a", 0, 0, 0], ["Be", "4c", 0.25, 0.25, 0.25], ["Be", "16e", 0.6257, 0.6257, 0.6257]], "relaxed_in": "r²SCAN", "before_relaxation": {"source": "a calculated one from the Materials Project", "space_group": "F-43m", "cell": {"a": 5.768}, "sites": [["Co", "4a", 0, 0, 0], ["Be", "4c", 0.25, 0.25, 0.25], ["Be", "16e", 0.6256, 0.6256, 0.6256]]}}, "values": {"formation_energy_eV_per_atom": -0.142, "energy_above_hull_meV_per_atom": 10, "cohesive_energy_eV_per_atom": 4.1, "band_gap_eV": 0.0, "states_at_fermi_level_per_eV_per_atom": 0.42, "unenhanced_sommerfeld_coefficient_mJ_per_K2_per_mol_of_atoms": 1.0, "density_g_per_cm3": 3.61, "volume_Å3_per_atom": 7.97, "magnetic_order": "ferromagnetic", "kind_of_order_is_decided_in_this_method": false, "net_moment_μB_per_formula_unit": 0.14, "dimensions_of_bonding": 3, "is_polar": false, "nearest_neighbours_Å": {"Be–Be": 2.03, "Co–Be": 2.39}, "neighbours": {"Co": "16 Be (12 at 2.39 and 4 at 2.50 Å)", "Be1": "12 Be at 2.39 Å and 4 Co at 2.50 Å", "Be2": "9 Be (3 at 2.03, 3 at 2.05 and 3 at 2.39 Å) and 3 Co at 2.39 Å [icosahedron]"}, "lowest_mixture_of_other_formulas": [{"formula": "Co2Be11", "space_group": "I-43m", "share_of_atoms": 0.867, "formation_energy_eV_per_atom": -0.141, "structure_is_by_analogy": true}, {"formula": "CoBe3", "space_group": "I4/mmm", "share_of_atoms": 0.133, "formation_energy_eV_per_atom": -0.224, "structure_is_from": "the Materials Project"}], "energy_above_that_mixture_meV_per_atom": 10}, "measured": ["Measured on CoBe5 (phase not stated): density 3.446 g/cm³ (X-ray density)."], "notes_on_the_results": {"notes": ["The relaxed crystal is itself among the listed phases, one from the Materials Project, and the Materials Project or the COD lists a sample in its space group.", "The magnetic order is undecided, since the lowest states are too close to rank with confidence. DFT often gives a metal weak moments that the real one lacks, so this one's may not be real."]}, "run_times": {"relaxation_and_ground_state": ["r²SCAN single point, 8 runs: from 4 s (6 atoms, 9×9×9 k-mesh, light settings) to 14 s (12 atoms, 432 k-points, spin-polarised, light settings) on 4 vCPUs (AMD EPYC), summing to 56 s.", "r²SCAN single point (12 atoms, 864 k-points, spin-polarised): 12 s on 16 vCPUs (AMD EPYC).", "r²SCAN relaxation, 2 runs (6 atoms, 9×9×9 k-mesh, spin-polarised, 4 steps): 6 to 7 s each on 4 vCPUs (AMD EPYC).", "r²SCAN single point with band energies (6 atoms, 12×12×12 k-mesh, bands at 145 k-points, spin-polarised): 19 s on 4 vCPUs (AMD EPYC).", "Together these used 9.1 vCPU-minutes."]}}